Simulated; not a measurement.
{"fragment": "Al(CH3)2", "formula": "AlC2H6", "covered_by": "I*, 10 in the cell, or 6.8 a nm²", "face": "θ-CuAl₂(001)", "about": "Part of a network of reactions for the thermal atomic layer deposition of CuAl2 on itself. The slab was cut from the crystal at rev-vdW-DF2's lattice (a = 6.044, c = 4.870 Å), and is 7.1 Å thick, with its lowest 55% of atoms held and Al outermost. In rev-vdW-DF2 it had the lowest surface energy of 29 endings of 9 low-index faces that aren't polar, each in its smallest cell, at chemical potentials midway between those of the film's equilibria with its two neighbouring solids. In rev-vdW-DF2's tests of this slab with Cl, CO and an adatom, a finer k-mesh than the energies' moved an energy of adsorption by up to 0.07 eV (5.8%), a wider cell (where the site was the same) by 0.02 eV (1.8%), and more held layers by 0.10 eV (8.0%), where the percentages are of those energies' mean size. The film is taken to be this form of the crystal, though it may grow in another, or be amorphous.", "method": "Plane-wave PAW DFT in our DFT code. rev-vdW-DF2 made the structures and vibrations, from starts that learned potentials proposed, and r²SCAN+rVV10, optB88-vdW and RPBE are single points on those structures. optB88-vdW is close kin to rev-vdW-DF2, so their agreement shows little. RPBE has no dispersion, so it binds large fragments too weakly, to the slab and to each other. A star marks what is adsorbed. Energies are electronic, with no zero-point energy unless they say so. PET-MAD ran with D3 dispersion. The slab is Al64Cu24, with its lowest 48 atoms held, in a cell of 1.46 nm² by 27.5 Å, with a dipole correction. Its k-mesh is 3×3 for structures and 3×3 for energies, which are extrapolated from a Gaussian smearing of 0.2 eV. Each energy had a search for lower electronic states. rev-vdW-DF2's also tested for a magnet, and the other methods have spin only where it found one. In a bond or a structure the slab's atoms are marked (s) and the layer's (l), and z is from the slab's highest atom under the layer alone. Atoms count as bonded within 1.22 times the sum of their covalent radii plus 0.1 Å, and hollows of different stacking aren't told apart. Wavenumbers are with the slab held still, so by the reduced mass the stretch of a bond to one of its atoms is too low, by up to about half where that atom is much the lighter. The layer is held still too, so the stretch of a heavy atom's bond to one of its light atoms can be several times too low. The layer's copies are spectators, and whatever the equation names is added to them. Every structure has that same count, which stay whole on the slab but are arranged anew, and its energy is taken against the layer alone, as its own search arranged it, which needn't be the lowest way. What is added can squeeze the spectators into the rest of a small cell, which can cost more than on a wide face at this coverage. Only a metal atom that is added, bare or in a complex, may bond to spectators, and not if one of its ligands is their like. Any other bond to one counts as another species, and so as another step. Whether such a layer would form, or last at a process's temperature, isn't tested here.", "the_layer_alone_in_rev-vdW-DF2": {"copies_by_their_bonds": {"I to 1 Al": 5, "I to 2 Al": 3, "I to 3 Al": 2}}, "known_errors": ["Against 9 binding energies of H, O and small molecules on Ru, Rh and Ir, derived from measurements, the mean absolute error was 0.33 eV (29% of the mean size) in rev-vdW-DF2, 0.49 (43%) in r²SCAN+rVV10, 0.33 (29%) in optB88-vdW and 0.29 (25%) in RPBE. In rev-vdW-DF2, all of them were too strong. RPBE's error is mostly that of NH₃ and two alkanes, which it binds too weakly or not at all. In rev-vdW-DF2, 7 differences between them of over 0.2 eV (0.61 on average) were 25% off, and 100% had the right sign. So rev-vdW-DF2 missed our pass mark (0.2 eV and 25%, with differences under 50% off and 85% right in sign). Trends between faces are barely tested. No measured case had a halogen, a precursor or a large ligand, or was on Mo or a compound.", "In all 26 whole reactions that were checked against tabulated enthalpies (of metal halides, carbonyls and RuO₄), all four methods put the way from the gaseous precursor to the film too far uphill, by a mean 1.6 to 1.9 eV a molecule (47% to 57% of the mean size). Their spread doesn't show this error, and how it's shared among the steps is unknown.", "That check is of clean faces. Among spectators only two values were checked, water's binding among O on Ru and CO's barrier to burning among O on Rh (with 0.44 of a layer, against the measured 0.5), and the mean absolute error was 0.18 eV (20% of the mean size) in rev-vdW-DF2, 0.33 (37%) in r²SCAN+rVV10, 0.18 (21%) in optB88-vdW and 0.27 (30%) in RPBE. These are too few for a pass.", "A lower arrangement may exist. A fragment that is no step's reactant has seldom had such a start.", "Of 161 random states and tops on covered faces, a search twice as long from another seed found one lower by over 0.1 eV for 29 (18%), by 1.12 eV at most, and only a higher one for 25. It found one for 1 of the 2 that had none.", "In 14 random cases with no spin in the narrower cells, VASP's r²SCAN+rVV10 gave the saddles' heights over their two ends within 0.008 eV of this program's on average (1.0% of their mean size), and 0.04 eV at worst."], "search": "The learned potential PET-MAD relaxed 120 starts, and then 64 changes to the lowest. Some were set aside, as a spectator rose out of contact with the slab (31 starts); two spectators came within bonding distance (4 starts); it broke up (2 starts). Another learned potential relaxed the lowest again. DFT relaxed 5 of the proposed structures.", "reaction": "Al(solid) + 2 CH4(g) → Al(CH3)2* + H2(g)", "its_energy_eV": {"covered": {"rev-vdW-DF2": 0.45, "r²SCAN+rVV10": 0.43, "optB88-vdW": 0.22, "RPBE": 1.01, "range": "0.79 eV, 150% of their mean size (0.23 eV without RPBE)", "signs": "agree"}, "clean": {"rev-vdW-DF2": 0.77, "r²SCAN+rVV10": 0.75, "optB88-vdW": 0.66, "RPBE": 1.39}}, "rise_from_the_clean_face_eV": {"rev-vdW-DF2": -0.32, "r²SCAN+rVV10": -0.32, "optB88-vdW": -0.44, "RPBE": -0.37, "range": "0.12 eV, 33% of their mean size (0.12 eV without RPBE)", "signs": "agree"}, "in_rev-vdW-DF2": {"bonded": "it lies clear of the slab; Al to a spectator's I (×2)", "bonded_on_the_clean_face": "Al to 4 Al and 1 Cu; C to 1 Al", "bonds_to_the_slab_Å": "none, and the nearest contact is 4.25 Å", "own_bonds_Å": {"Al1–C2": 1.95, "C2–H3": 1.1, "C2–H4": 1.1, "C2–H5": 1.1, "Al1–C6": 1.96, "C6–H7": 1.1, "C6–H8": 1.1, "C6–H9": 1.1}, "bader_charge_e": 0.74, "bader_charges_e": {"Al1": 2.18, "C2": -0.73, "H3": -0.01, "H4": 0.0, "H5": 0.01, "C6": -0.72, "H7": -0.0, "H8": 0.01, "H9": -0.0}, "work_function_eV": {"the_layer_alone": 4.96, "with_it": 4.72}, "wavenumbers_cm-1": "47 85 106 110 121 129 165 202 217 559 593 612 668 695 712 1180 1183 1391 1394 1398 1404 2924 2930 2994 2999 3015 3019", "to_the_nearest_spectators_Å": ["Al1–I(l) 2.67", "Al1–I(l) 2.72", "H5–I(l) 3.29"], "structure_Å": "Al1 0.00 0.00 4.35; C2 -0.52 1.85 4.70; H3 -1.48 1.87 5.26; H4 0.23 2.36 5.33; H5 -0.64 2.45 3.79; C6 0.44 -1.35 5.70; H7 -0.41 -1.51 6.38; H8 0.68 -2.33 5.25; H9 1.30 -1.04 6.31; I(l) -1.76 -1.11 2.67; I(l) 2.11 -0.18 2.65; I(l) 1.98 3.76 2.29"}, "notes": ["Al(CH3)2* is bound differently on the clean face (Al to 4 Al and 1 Cu; C to 1 Al), so the two faces' values are of unlike states."], "run_times": ["a search for a fragment's layers with the learned potential PET-MAD (104 atoms): 2,103 s on 16 vCPUs (AMD EPYC).", "anneals by molecular dynamics, and relaxations with a learned potential, and not DFT (98 atoms): 121 s on one shared H100.", "relaxations with a learned potential, and not DFT, 2 runs (98 to 107 atoms): 1 to 2 s each on one shared H100.", "rev-vdW-DF2 relaxation of a slab in our DFT code, 9 runs (98 to 107 atoms): 152 to 491 s each on 16 vCPUs (AMD EPYC, Intel Xeon).", "rev-vdW-DF2 single point on a slab in our DFT code, with a search for lower electronic states, 4 runs (98 to 107 atoms): 47 to 692 s each on 16 vCPUs (AMD EPYC, Intel Xeon).", "a search for a fragment's poses with the learned potential PET-MAD (97 atoms): 646 s on 16 vCPUs (AMD EPYC).", "a search for a fragment's poses among spectators with the learned potential PET-MAD (107 atoms): 1,042 s on 16 vCPUs (AMD EPYC).", "r²SCAN+rVV10 single point on a slab in our DFT code, with a search for lower electronic states, 2 runs (98 to 107 atoms): 124 to 155 s each on 16 vCPUs (AMD EPYC).", "optB88-vdW single point on a slab in our DFT code, with a search for lower electronic states, 2 runs (98 to 107 atoms): 54 to 57 s each on 16 vCPUs (AMD EPYC).", "RPBE single point on a slab in our DFT code, with a search for lower electronic states, 2 runs (98 to 107 atoms): 41 to 51 s each on 16 vCPUs (AMD EPYC).", "rev-vdW-DF2 force constants of an adsorbate by finite differences in our DFT code, 2 runs (107 atoms): 867 to 1,090 s each on 16 vCPUs (AMD EPYC)."]}